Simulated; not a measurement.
{"formula": "Mg2Pt4Cu2B", "space_group": "I4/mmm", "property": "optical response and colour of a metal", "method": {"name": "r²SCAN", "program": "dft", "known_error": "In our tests on 21 metals, its reflectance near 633 nm missed the measured one by 4 percentage points in the median, but by 19 to 28 in copper, TiN and AuAl₂, and in an earlier test by 38 in VN."}, "notes": ["The spectrum is that of independent particles, without local fields or spin–orbit coupling. The free electrons' damping isn't calculated, but taken as 0.1 eV. The transitions between bands are smeared by 0.1 eV, and their lifetimes, which would smooth peaks and dips, are left out.", "A reflectance is a flat surface's at normal incidence, and the colour is that of its mirror reflection in daylight. They and ε are means over polarisations. The film is free-standing and has that mean ε, and the sunlight is AM1.5G. The sphere is far smaller than the wavelength, and a value for a range is a mean over photon energy. The dip is the lowest clear local minimum from 390 to 750 nm, and its place is only rough.", "r²SCAN puts the filled d bands of Cu too high, so any transitions from them begin too low, in a true metal by some tenths of an eV.", "The lowest plasmon is taken as the first energy at which ε₁ rises through zero with an ε₂ under 2, or under 5 if that zero is sharp. The strongest peak of energy loss can lie far higher. Over 8 eV ε₁ often grazes zero, so the plasmon can be many eV wide, and another zero could have counted. Its energy hasn't been tested against measurement."], "structure": {"cell": {"a": 5.689, "c": 7.73}, "sites": [["Mg", "4d", 0, 0.5, 0.25], ["Pt", "8h", 0.2557, 0.2557, 0], ["Cu", "4e", 0, 0, 0.2677], ["B", "2a", 0, 0, 0]], "relaxed_in": "r²SCAN", "starting_structure": "a calculated one from the Alexandria database"}, "values": {"unscreened_plasma_energy_of_free_electrons_eV": 5.12, "least_unscreened_plasma_energy_over_polarisations_eV": 4.91, "polarisation_of_plasmon_and_onset": "along c", "lowest_plasmon_eV": 15.56, "interband_onset_eV": null, "reflectance_percent": {"450 nm": 56, "550 nm": 52, "633 nm": 49, "650 nm": 50}, "permittivity_at_633_nm": {"ε1": 1.3, "ε2": 16}, "dip_in_reflectance": {"wavelength_nm": 630, "reflectance_percent": 49}, "interband_ε2": {"0.5 eV": 77, "0.75 eV": 42, "1 eV": 23, "1.25 eV": 16, "1.5 eV": 18, "2 eV": 16, "3 eV": 12, "5 eV": 5.9}, "colour_CIELAB": {"L*": 78, "a*": -2, "b*": -3, "C*": 4}, "sunlight_absorbed_by_an_opaque_piece_percent": 39, "daylight_through_a_10_nm_film_percent": 24, "width_of_hyperbolic_range_eV": 0.0, "absorption_of_a_small_sphere_in_water_um2_per_um3": {"400 to 700 nm": 17, "700 to 1350 nm": 6.8}, "mean_interband_ε2_from_800_to_2500_nm": 32}, "ground_state": {"method": "r²SCAN", "program": "dft", "energy_above_hull_meV_per_atom": 0, "magnetic_order": "none"}, "notes_on_the_results": {"notes": ["The free electrons' plasma energy is 5.12 eV (4.9 across c and 5.5 along c). The plasmon is given for light polarised along c, where the crystal conducts best. That polarisation's ε₁ first rises through zero at 4.56 eV, but with an ε₂ of 5.6 that is too damped to count as a plasmon. The lowest zero that is sharp, or has little loss, is the plasmon at 15.56 eV.", "Up to 8 eV, the mean ε₂ of the transitions between bands has a local peak of 20 at 2.4 eV. For light polarised along c, the ε₂ of the transitions between bands is already over 1 at 0.3 eV, the lowest energy that is looked at, so no onset is given. A clear window, in which it stays under 1 just above the plasmon, is looked for only where the plasmon lies under 5 eV.", "At 633 nm, by axis, ε is 3.6 + 17i across c and −3.2 + 15i along c. Depending on the polarisation, it reflects 48% across c and 53% along c, a contrast of 6 points by the unrounded values.", "The absorption of a small sphere of it in water has no strong, clear peak between 0.5 and 5 eV, but rises to 72 μm² per μm³ by 5 eV. The sphere's plasmon needs ε₁ near −3.5 and a small ε₂.", "From 4.56 eV to 6.10 eV, ε₁ is negative for one polarisation and positive for another, and that is the widest of several such stretches. But to count as hyperbolic it has to be larger in size than ε₂ in both, and no such range is 0.05 eV wide. Within that stretch it comes nearest at 5.42 eV, where ε is −0.77 + 5.5i across c and 0.66 + 4.7i along c."]}, "run_times": {"this_property": ["r²SCAN single point with independent-particle optics (9 atoms, 8×8×8 k-mesh, 130 bands, k·p interpolation between the k-points): 73 s on 4 vCPUs (AMD EPYC)."]}}